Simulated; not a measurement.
{"material": "amorphous Al₀.₅Si₀.₅O₀.₇N₀.₇ on Si", "family": "amorphous insulators on silicon, germanium and other cubic channels", "design": {"channel": "Si", "host": "Al", "guest": "Si", "share": 0.5, "nitrogen": 0.5}, "what": "one cell of amorphous Al₀.₅Si₀.₅O₀.₇N₀.₇", "formula": "Al26N36O37Si26", "method": "Quenched from the melt with the learned potential PET-MAD, which also gave the vibrations, and relaxed with its cell in r²SCAN (our DFT code). The gap with vibrations is from one snapshot, so its difference from the gap at rest is noisy. A gap is at Γ. It passes over one filled level for every 20 anions, and up to as many empty ones that are spread over fewer than ten atoms. The optical permittivity is from r²SCAN in VASP.", "check_against_measurements": {"summary": "This method failed its check, against internal photoemission from one group on 12 channels and photoemission from seven groups on silicon. Between channels, a change in the insulator's conduction edge over the channel's valence edge was 0.68 eV off (root mean square), where 0.5 was allowed and predicting no change gives 0.70. A change of insulator was 0.69 eV off for electrons, against 0.64, and 0.87 for holes, against 0.92. Without silica, both were about twice as far off as predicting no change. Against internal photoemission, the conduction edges of insulators other than silica lay 0.5 eV too low on silicon, on average, and 0.5 eV too high on germanium. Barriers for holes were 0.7 eV too high on average, and Al₂O₃'s and HfO₂'s on silicon 0.9 to 2.3 eV too high. Nine of the alloy channels weren't compared, SiGe among them. The channel's gap, which the barrier for electrons subtracts, is unchecked, as are the density, the permittivity and the bonds.", "properties": {}}, "caveats": ["By our own rule, a cell is partly crystallised if its cations' strongest Bragg peak is over half a perfect crystal's. Glassy ones have 0.15 to 0.4 of it, and some lie between.", "The hybrid's gaps of these glasses can miss those of real films by about 2 eV either way. Silica's is 9.9 eV against a measured 8.9 (Afanas'ev and Stesmans, 2000)."], "quench_ps": 13.8, "partly_crystallised": false, "density_g_cm3": 2.523, "optical_permittivity_zz": 2.951, "gap_ev": {"r2scan": 3.911, "hse06": 4.812, "dielectric_dependent_pbe0": 6.333, "dielectric_dependent_pbe0_with_vibrations": 6.119}, "cations": {"Al": {"anions_around": 4.115, "median_bond_angstrom": 1.848}, "Si": {"anions_around": 3.923, "median_bond_angstrom": 1.695}}, "largest_force_left_ev_angstrom": 0.023, "structure_from_learned_potential": {"lattice_angstrom": [[11.843, 0.0, 0.0], [0.0, 11.843, 0.0], [0.0, 0.0, 11.843]], "sites_fractional": [["Al", 0.6721, 0.1127, 0.5129], ["N", 0.4789, 0.4884, 0.9755], ["O", 0.2547, 0.7853, 0.8313], ["N", 0.9398, 0.0907, 0.2531], ["Si", 0.0289, 0.24, 0.0264], ["Al", 0.1959, 0.6807, 0.9146], ["O", 0.5467, 0.2274, 0.2224], ["Si", 0.4968, 0.3518, 0.5371], ["Si", 0.4554, 0.1151, 0.4904], ["Al", 0.8223, 0.6949, 0.6643], ["Si", 0.2497, 0.8453, 0.7095], ["N", 0.6344, 0.4073, 0.7943], ["N", 0.5601, 0.2286, 0.4943], ["O", 0.9652, 0.4491, 0.7572], ["Si", 0.9238, 0.3796, 0.6433], ["Al", 0.5727, 0.8192, 0.86], ["Si", 0.6073, 0.4404, 0.9374], ["N", 0.1203, 0.224, 0.1372], ["Al", 0.2321, 0.1825, 0.4261], ["Si", 0.1537, 0.8005, 0.4797], ["N", 0.7217, 0.1677, 0.8031], ["Si", 0.7977, 0.1219, 0.2559], ["N", 0.2219, 0.5206, 0.5935], ["N", 0.4995, 0.1978, 0.8098], ["N", 0.7608, 0.0401, 0.1427], ["O", 0.0722, 0.8962, 0.4284], ["N", 0.3233, 0.4018, 0.1692], ["Si", 0.8869, 0.3605, 0.2178], ["N", 0.5018, 0.7036, 0.9242], ["O", 0.1338, 0.1124, 0.3312], ["Si", 0.4112, 0.5981, 0.9054], ["O", 0.0893, 0.6755, 0.4431], ["N", 0.2892, 0.5758, 0.9856], ["Si", 0.2426, 0.5324, 0.7351], ["N", 0.38, 0.3271, 0.6186], ["O", 0.8756, 0.7202, 0.8117], ["O", 0.4413, 0.7482, 0.2695], ["O", 0.2739, 0.8034, 0.4156], ["N", 0.5842, 0.4596, 0.5718], ["Al", 0.8388, 0.7806, 0.9463], ["Si", 0.229, 0.2884, 0.8674], ["O", 0.8275, 0.691, 0.3341], ["N", 0.3699, 0.1331, 0.3785], ["Si", 0.8327, 0.1465, 0.7126], ["Al", 0.6345, 0.2685, 0.3284], ["Al", 0.118, 0.8051, 0.142], ["Si", 0.1214, 0.6154, 0.3162], ["Al", 0.317, 0.4565, 0.3096], ["Al", 0.0457, 0.9845, 0.3168], ["Si", 0.3116, 0.7435, 0.2952], ["O", 0.6658, 0.834, 0.3517], ["N", 0.9019, 0.9136, 0.9705], ["O", 0.1859, 0.9642, 0.7204], ["O", 0.2472, 0.8168, 0.1995], ["O", 0.3698, 0.1538, 0.1127], ["O", 0.0605, 0.4989, 0.3317], ["Al", 0.6277, 0.6587, 0.0119], ["N", 0.2615, 0.6065, 0.3046], ["N", 0.71, 0.1051, 0.3649], ["Al", 0.0691, 0.5688, 0.5633], ["Al", 0.4633, 0.1992, 0.9896], ["O", 0.6526, 0.6762, 0.1627], ["N", 0.7093, 0.5239, 0.9865], ["N", 0.5635, 0.0704, 0.9913], ["O", 0.7933, 0.4129, 0.6226], ["Al", 0.2702, 0.2651, 0.1155], ["Al", 0.4443, 0.1218, 0.2395], ["O", 0.6346, 0.4148, 0.3531], ["Al", 0.6125, 0.9737, 0.3534], ["Al", 0.2233, 0.0912, 0.666], ["N", 0.8585, 0.4945, 0.1842], ["N", 0.5365, 0.9942, 0.2212], ["O", 0.7817, 0.2675, 0.2443], ["O", 0.9201, 0.2485, 0.682], ["Si", 0.2963, 0.4148, 0.5294], ["N", 0.6173, 0.6388, 0.4082], ["Si", 0.6197, 0.0355, 0.1146], ["O", 0.92, 0.3236, 0.0789], ["Al", 0.5781, 0.7242, 0.283], ["Al", 0.4788, 0.952, 0.6405], ["N", 0.2672, 0.1863, 0.7802], ["Si", 0.7322, 0.7285, 0.4243], ["Si", 0.0476, 0.1903, 0.2543], ["O", 0.692, 0.7854, 0.9471], ["O", 0.0313, 0.9168, 0.181], ["Al", 0.9153, 0.0024, 0.1056], ["N", 0.4216, 0.444, 0.4351], ["Al", 0.0003, 0.6328, 0.0699], ["Al", 0.599, 0.063, 0.8402], ["O", 0.1667, 0.7797, 0.6133], ["Al", 0.7975, 0.6356, 0.2013], ["N", 0.3935, 0.0934, 0.6223], ["Al", 0.9744, 0.6057, 0.7943], ["O", 0.1658, 0.151, 0.5496], ["N", 0.3271, 0.3116, 0.9713], ["N", 0.9698, 0.1145, 0.9994], ["O", 0.0959, 0.7377, 0.0113], ["Si", 0.935, 0.0257, 0.8992], ["O", 0.0586, 0.6761, 0.2083], ["O", 0.7783, 0.7661, 0.5447], ["Si", 0.5762, 0.5074, 0.4349], ["O", 0.6016, 0.3006, 0.9684], ["O", 0.9587, 0.6346, 0.6404], ["O", 0.7133, 0.6046, 0.7005], ["N", 0.1295, 0.5934, 0.8034], ["Si", 0.3916, 0.2087, 0.7131], ["N", 0.0953, 0.3022, 0.9196], ["O", 0.8671, 0.7028, 0.0783], ["N", 0.9879, 0.3064, 0.3141], ["Al", 0.8493, 0.4722, 0.0271], ["O", 0.3682, 0.575, 0.7729], ["O", 0.7842, 0.0947, 0.5984], ["Al", 0.0728, 0.444, 0.8668], ["O", 0.2168, 0.4062, 0.7909], ["Si", 0.0646, 0.3855, 0.4094], ["N", 0.0076, 0.4227, 0.5342], ["N", 0.5517, 0.0018, 0.4991], ["Si", 0.6822, 0.4754, 0.6752], ["O", 0.3727, 0.8524, 0.6516], ["Si", 0.6254, 0.269, 0.8263], ["Si", 0.3493, 0.4498, 0.0363], ["N", 0.213, 0.3526, 0.4167], ["O", 0.917, 0.05, 0.7696], ["N", 0.9749, 0.5325, 0.9565], ["N", 0.5715, 0.9344, 0.7642]]}, "structure_after_r2scan": {"lattice_angstrom": [[11.783, 0.157, 0.12], [0.157, 12.097, 0.248], [0.12, 0.248, 11.682]], "sites_fractional": [["Al", 0.6786, 0.1107, 0.5114], ["N", 0.4767, 0.484, 0.9685], ["O", 0.2552, 0.782, 0.8293], ["N", 0.9454, 0.0966, 0.2521], ["Si", 0.0278, 0.2364, 0.0261], ["Al", 0.1914, 0.6783, 0.9105], ["O", 0.5529, 0.2266, 0.224], ["Si", 0.4998, 0.3499, 0.535], ["Si", 0.4598, 0.119, 0.4923], ["Al", 0.8161, 0.6923, 0.6639], ["Si", 0.2533, 0.8479, 0.7069], ["N", 0.6394, 0.4022, 0.7937], ["N", 0.5653, 0.2312, 0.4848], ["O", 0.9614, 0.4536, 0.7607], ["Si", 0.926, 0.3818, 0.6502], ["Al", 0.5696, 0.82, 0.8638], ["Si", 0.6078, 0.4365, 0.9361], ["N", 0.1213, 0.2223, 0.136], ["Al", 0.2323, 0.1848, 0.4294], ["Si", 0.1606, 0.7963, 0.475], ["N", 0.7257, 0.1657, 0.8109], ["Si", 0.8009, 0.1198, 0.2612], ["N", 0.2225, 0.5204, 0.5895], ["N", 0.5025, 0.1994, 0.8119], ["N", 0.7649, 0.0516, 0.1421], ["O", 0.0803, 0.8945, 0.4232], ["N", 0.3194, 0.3981, 0.1672], ["Si", 0.886, 0.3574, 0.2232], ["N", 0.5041, 0.6974, 0.9172], ["O", 0.1366, 0.1128, 0.337], ["Si", 0.4118, 0.5978, 0.8999], ["O", 0.0921, 0.6766, 0.4433], ["N", 0.2879, 0.575, 0.9824], ["Si", 0.2437, 0.5348, 0.7316], ["N", 0.382, 0.3255, 0.6184], ["O", 0.8688, 0.7205, 0.8116], ["O", 0.4373, 0.7412, 0.2421], ["O", 0.2806, 0.7906, 0.4062], ["N", 0.5849, 0.4543, 0.5679], ["Al", 0.8366, 0.7856, 0.9476], ["Si", 0.2283, 0.2908, 0.8677], ["O", 0.8183, 0.6776, 0.3395], ["N", 0.3719, 0.1378, 0.3826], ["Si", 0.8371, 0.1537, 0.7163], ["Al", 0.6293, 0.2871, 0.3233], ["Al", 0.1057, 0.8034, 0.1362], ["Si", 0.1186, 0.6156, 0.3161], ["Al", 0.3139, 0.4548, 0.3055], ["Al", 0.0503, 0.9871, 0.3133], ["Si", 0.309, 0.7357, 0.2811], ["O", 0.6584, 0.8279, 0.3471], ["N", 0.899, 0.9167, 0.9715], ["O", 0.1901, 0.966, 0.7221], ["O", 0.2363, 0.8111, 0.1903], ["O", 0.3731, 0.1573, 0.1173], ["O", 0.0578, 0.5021, 0.3355], ["Al", 0.6285, 0.6531, 0.0098], ["N", 0.2587, 0.6026, 0.2961], ["N", 0.7271, 0.0764, 0.3728], ["Al", 0.0671, 0.5657, 0.5637], ["Al", 0.4637, 0.2004, 0.9891], ["O", 0.6506, 0.6683, 0.1623], ["N", 0.7067, 0.5173, 0.9856], ["N", 0.5645, 0.0733, 0.996], ["O", 0.7959, 0.4107, 0.6179], ["Al", 0.2695, 0.2655, 0.1159], ["Al", 0.4489, 0.1253, 0.2439], ["O", 0.6271, 0.4291, 0.3401], ["Al", 0.6194, 0.9694, 0.3601], ["Al", 0.2264, 0.0947, 0.673], ["N", 0.8559, 0.4892, 0.1863], ["N", 0.5407, 0.9994, 0.2294], ["O", 0.7806, 0.2663, 0.2611], ["O", 0.9254, 0.2544, 0.698], ["Si", 0.2963, 0.414, 0.5288], ["N", 0.6016, 0.6421, 0.4115], ["Si", 0.6239, 0.0413, 0.1197], ["O", 0.9166, 0.3177, 0.0833], ["Al", 0.5725, 0.7254, 0.2776], ["Al", 0.4823, 0.957, 0.6468], ["N", 0.2675, 0.1871, 0.7862], ["Si", 0.7202, 0.7223, 0.4259], ["Si", 0.0503, 0.1923, 0.2584], ["O", 0.6886, 0.7848, 0.9513], ["O", 0.0263, 0.918, 0.1811], ["Al", 0.9157, 0.0061, 0.1056], ["N", 0.4208, 0.4451, 0.4326], ["Al", 0.997, 0.6296, 0.0703], ["Al", 0.6023, 0.0636, 0.8449], ["O", 0.1754, 0.7851, 0.6109], ["Al", 0.7936, 0.6279, 0.205], ["N", 0.3968, 0.0983, 0.6279], ["Al", 0.9708, 0.6078, 0.7954], ["O", 0.1666, 0.1592, 0.5572], ["N", 0.3275, 0.3129, 0.9692], ["N", 0.9755, 0.1126, 0.9949], ["O", 0.0883, 0.7349, 0.0068], ["Si", 0.938, 0.0269, 0.8977], ["O", 0.0501, 0.6765, 0.2089], ["O", 0.7647, 0.7646, 0.5442], ["Si", 0.5664, 0.5109, 0.4317], ["O", 0.5994, 0.2985, 0.9718], ["O", 0.9553, 0.6355, 0.6383], ["O", 0.7122, 0.5965, 0.6958], ["N", 0.1278, 0.5948, 0.7991], ["Si", 0.3933, 0.2092, 0.7168], ["N", 0.0927, 0.3046, 0.9187], ["O", 0.8627, 0.6987, 0.0786], ["N", 0.9922, 0.3082, 0.3179], ["Al", 0.8486, 0.4695, 0.0281], ["O", 0.3688, 0.5759, 0.7666], ["O", 0.79, 0.1198, 0.5973], ["Al", 0.0732, 0.4469, 0.8674], ["O", 0.2179, 0.4096, 0.7904], ["Si", 0.0657, 0.3866, 0.4117], ["N", 0.0116, 0.4225, 0.5393], ["N", 0.556, 0.0066, 0.5056], ["Si", 0.6829, 0.4716, 0.6706], ["O", 0.3789, 0.8586, 0.651], ["Si", 0.6281, 0.267, 0.8305], ["Si", 0.3474, 0.4478, 0.0314], ["N", 0.2152, 0.3544, 0.4169], ["O", 0.9219, 0.0512, 0.765], ["N", 0.975, 0.5326, 0.9589], ["N", 0.5728, 0.94, 0.772]]}, "run_times": ["r²SCAN and HSE06 on the channel's crystal in our DFT code (8 atoms): 26 s on 16 vCPUs (Intel Xeon).", "melt, quench and vibrations of the glass with PET-MAD, 6 runs (125 atoms): 3,149 to 3,242 s each on 4 vCPUs (AMD EPYC).", "r²SCAN relaxation of the glass in our DFT code, 6 runs (125 atoms): 119 to 479 s each on 16 vCPUs (AMD EPYC).", "levels of the glass in our DFT code, once with HSE06 and twice with dielectric-dependent PBE0, 6 runs (125 atoms): 176 to 347 s each on 16 vCPUs (AMD EPYC, Intel Xeon).", "melt and quench of the insulator on the channel with PET-MAD, 10 runs (245 atoms): 767 to 2,510 s each on 16 vCPUs (AMD EPYC, Intel Xeon).", "r²SCAN relaxation of the stack in our DFT code, 10 runs (245 atoms): 85 to 285 s each on 16 vCPUs (AMD EPYC, Intel Xeon)."]}